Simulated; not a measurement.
{"formula": "La2Au3Zn5", "space_group": "Ibam", "property": "relaxed structure and formation energy", "method": {"name": "r²SCAN", "program": "our DFT code", "known_error": "On alloys and other crystals with few anions or none in our tests, it missed measured formation enthalpies by 0.05 eV per atom and volumes by 1.5% on average. Its competing phases and elements may have used any of our builds. Put on one zero, their energies agreed within 0.13 meV per atom in nine of ten, but about one magnetic run in fifty ended in another state."}, "notes": ["The values with spin–orbit coupling rest on a further run, with no atom moved. All the others leave it out. In our tests on six compounds, our DFT code and VASP differed by 0.01 eV per atom on average in the coupling's effect on the formation energy.", "The hull is built from a list of measured and predicted phases of these elements, in the same method. Most of those were relaxed by a learned potential and then loosely by DFT, which in a few left the potential's cell as it was.", "In our tests the cohesive energies of 22 transition metals missed by 0.4 eV per atom on average, and a compound carries its elements' errors in proportion.", "The states at the Fermi level are averaged over about 0.1 eV.", "A label such as Au1 counts that element's sites, in the structure's order.", "The formation energy is relative to double hcp La, fcc Au and hcp Zn.", "Our list of phases has no other structure of this formula, so none was compared."], "values": {"formation_energy_eV_per_atom": -0.561, "energy_above_hull_meV_per_atom": 13, "cohesive_energy_eV_per_atom": 3.11, "band_gap_eV": 0.0, "states_at_fermi_level_per_eV_per_atom": 0.52, "unenhanced_sommerfeld_coefficient_mJ_per_K2_per_mol_of_atoms": 1.23, "density_g_per_cm3": 9.78, "volume_Å3_per_atom": 20.31, "magnetic_order": "none", "formation_energy_with_spin_orbit_eV_per_atom": -0.578, "band_gap_with_spin_orbit_eV": 0.0, "states_at_fermi_level_with_spin_orbit_per_eV_per_atom": 0.52, "dimensions_of_bonding": 3, "is_polar": false, "nearest_neighbours_Å": {"Zn–Zn": 2.54, "Au–Zn": 2.57, "La–Au": 3.26}, "neighbours": {"La": "6 Au (3 at 3.26, 2 at 3.28 and 1 at 3.41 Å) and 11 Zn at 3.31 to 3.71 Å", "Au1": "4 Zn at 2.64 Å, 2 Au at 3.02 Å and 4 La at 3.28 Å", "Au2": "5 Zn (1 at 2.57, 2 at 2.62 and 2 at 2.66 Å) and 4 La (3 at 3.26 and 1 at 3.41 Å)", "Zn1": "4 Au at 2.66 Å, 4 Zn (2 at 2.77 and 2 at 3.02 Å) and 4 La at 3.61 Å", "Zn2": "5 Zn (2 at 2.54, 1 at 2.77 and 2 at 3.02 Å), 2 Au at 2.62 Å and 4 La (2 at 3.44 and 2 at 3.47 Å)", "Zn3": "2 Zn at 2.54 Å, 3 Au (1 at 2.57 and 2 at 2.64 Å) and 4 La (2 at 3.31, 1 at 3.37 and 1 at 3.55 Å)"}, "lowest_mixture_of_other_formulas": [{"formula": "La3Au5Zn6", "space_group": "Immm", "share_of_atoms": 0.797, "formation_energy_eV_per_atom": -0.622, "structure_is_by_analogy": true}, {"formula": "La2Zn17", "space_group": "R-3m", "share_of_atoms": 0.168, "formation_energy_eV_per_atom": -0.298, "structure_is_from": "the Materials Project"}, {"formula": "La3Au4Zn2", "space_group": "C2/m", "share_of_atoms": 0.034, "formation_energy_eV_per_atom": -0.798, "structure_is_from": "OQMD"}], "energy_above_that_mixture_meV_per_atom": 13}, "structure": {"cell": {"a": 10.589, "b": 12.695, "c": 6.042}, "sites": [["La", "8j", 0.2299, 0.1266, 0], ["Au", "4a", 0, 0, 0.25], ["Au", "8j", 0.1566, 0.388, 0], ["Zn", "4b", 0.5, 0, 0.25], ["Zn", "8g", 0, 0.2814, 0.25], ["Zn", "8j", 0.1045, 0.8534, 0]], "relaxed_in": "r²SCAN", "before_relaxation": {"source": "a calculated one from the Alexandria database", "space_group": "Ibam", "cell": {"a": 10.829, "b": 12.735, "c": 6.041}, "sites": [["La", "8j", 0.2273, 0.1278, 0], ["Au", "4a", 0, 0, 0.25], ["Au", "8j", 0.1611, 0.3899, 0], ["Zn", "4b", 0.5, 0, 0.25], ["Zn", "8g", 0, 0.2849, 0.25], ["Zn", "8j", 0.1041, 0.8515, 0]]}}, "notes_on_the_results": {"notes": ["DFT reaches this structure both by itself and after a learned potential has taken the relaxation's first steps. No distortion of lower symmetry was looked for, except any that an order of spins or orbitals brings, so the crystal may be unstable against one.", "The relaxed crystal is itself among the listed phases, one from Alexandria.", "No lower state came from starting with parallel or opposed spins."]}, "run_times": {"relaxation_and_ground_state": ["The learned potential PET-MAD, first guess at the structure, which DFT may not use (20 atoms): 11 s on 4 vCPUs (Intel Xeon).", "Our DFT code, r²SCAN single point, 3 runs (20 atoms): from 36 s to 39 s (both of those: 24 k-points, spin-polarised) on 4 vCPUs (Intel Xeon), summing to 1.9 min.", "Our DFT code, r²SCAN single point, 9 runs: from 13 s (20 atoms, 96 k-points, spin-polarised, light settings) to 33 s (40 atoms, 48 k-points, spin-polarised, light settings) on 16 vCPUs (AMD EPYC), summing to 3.2 min.", "Our DFT code, r²SCAN relaxation, 2 runs (20 atoms): 10 s (45 k-points, 4 steps) and 35 s (96 k-points, 9 steps) on 16 vCPUs (AMD EPYC).", "Our DFT code, r²SCAN single point with band energies (20 atoms, 135 k-points, bands at 116 k-points): 30 s on 16 vCPUs (AMD EPYC).", "Our DFT code, r²SCAN single point with density of states (20 atoms, 45 k-points, 360-point k-mesh for the density of states): 20 s on 16 vCPUs (AMD EPYC).", "Our DFT code, r²SCAN+SOC single point with density of states (20 atoms, 45 k-points, 360-point k-mesh for the density of states): 52 s on 16 vCPUs (Intel Xeon).", "Together these used 99 vCPU-minutes."]}}